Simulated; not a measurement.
{"formula": "BaTi2O5", "space_group": "C2/m", "property": "refractive index and optical absorption", "method": {"name": "r²SCAN by independent particles, moved to HSE06's gap, without excitons, local fields, phonons or spin–orbit coupling", "program": "dft", "known_error": "In our tests on 54 crystals with direct gaps over 1.2 eV, it missed the refractive index measured below the gap by 3% on average, while Abbe numbers were about a quarter too high, and absorption near the edge was often only half the measured."}, "notes": ["The onsets share the error of HSE06's gap. In our tests on 25 oxides of early transition metals to which it gave 2 to 4 eV, HSE06 missed the measured gap, mostly an edge of absorption, by 0.4 eV on average, and was usually too wide.", "Coordinates of k are in the reciprocal axes of the conventional cell.", "The remaining notes are on the crystal's structure and ground state.", "A measured crystal that otherwise matches it is reported with a distortion to a lower symmetry, which the calculated one lacks.", "A real form can lie above another if it is made at high pressure or temperature. DFT can also misrank two forms, as r²SCAN puts rutile above anatase, and hcp Co above bcc.", "The gap in r²SCAN is typically 20 to 30% too narrow, by our tests."], "caution": "The crystal's structure or ground state is in some doubt; see the notes after the results.", "values": {"refractive_index_at_long_wavelengths": 2.18, "electronic_permittivity": 4.75, "refractive_index_at_589_nm": 2.25, "refractive_index_at_589_nm_by_polarisation": {"at 32° from a": 2.23, "at 45° from c": 2.24, "along b": 2.28}, "birefringence_at_long_wavelengths": 0.029, "birefringence_at_589_nm": 0.046, "abbe_number": 22, "onset_of_direct_absorption_at_1_per_μm_eV": 3.97, "onset_above_band_gap_eV": 0.59, "onset_of_direct_absorption_at_10_per_μm_eV": 4.48, "direct_absorption_at_589_nm_per_μm": 0, "efficiency_of_an_ideal_solar_cell_0.5_μm_thick_by_direct_absorption_percent": 0.0}, "structure": {"cell": {"a": 16.939, "b": 3.885, "c": 9.524, "beta": 103.04}, "sites": [["Ba", "2a", 0, 0, 0], ["Ba", "4i", 0.1312, 0, 0.4843], ["Ti", "4i", 0.2945, 0, 0.1268], ["Ti", "4i", 0.333, 0, 0.8031], ["Ti", "4i", 0.4617, 0, 0.2907], ["O", "2d", 0, 0.5, 0.5], ["O", "4i", 0.0344, 0, 0.7085], ["O", "4i", 0.1756, 0, 0.1619], ["O", "4i", 0.2353, 0, 0.8995], ["O", "4i", 0.2887, 0, 0.622], ["O", "4i", 0.3479, 0, 0.3133], ["O", "4i", 0.3923, 0, 0.0747], ["O", "4i", 0.4417, 0, 0.7882]], "relaxed_in": "r²SCAN", "starting_structure": "a calculated one from the Materials Project"}, "measured": ["The measured optical gap is about 3.4 eV, at an unstated temperature, from the optical absorption edge, on a single crystal, for the crystal whose published structure has space group C2 (Akishige, Japanese Journal of Applied Physics, 2005).", "A measured optical gap includes the effect of vibrations, which usually narrow it, by as much as 1 eV in the widest gaps. The exciton's binding lowers it too, and only some calculations include that. It can lie above a calculated one where the gap is indirect or forbidden, or where it is read from a Tauc plot, which depends on the kind of transition that is assumed."], "ground_state": {"method": "r²SCAN", "program": "dft", "energy_above_hull_meV_per_atom": 8, "magnetic_order": "none"}, "notes_on_the_results": {"notes": ["Every transition is moved up by 1.09 eV, which makes the least direct gap 3.92 eV, as in HSE06. The band gap in HSE06 is 3.38 eV, and without phonons nothing is absorbed between the two.", "The transition across r²SCAN's least direct gap, at the zone-boundary point k = (1, 0, −0.5), is weak: its Kane energy 2|p|²/m is 0.19 eV, as a mean over polarisations. That is summed over the 2 transitions within about 0.03 eV of the lowest. The first transition at that point whose mean Kane energy is 1 eV or more lies 0.59 eV higher.", "Some polarisation reaches 1 per μm at 3.95 eV, and at 4.39 eV all of them do, a spread of 0.44 eV.", "Up to 11 eV, the mean ε₂, smoothed, has peaks of 5.9 at 6.2 eV and 6.0 at 8.7 eV.", "The remaining notes are on the crystal's structure and ground state.", "Another structure of this formula, one from the Materials Project in space group Pnma, lies 6 meV per atom below the crystal."]}, "run_times": {"this_property": ["HSE06 single point with band energies (24 atoms, 36 k-points, bands at 2 k-points): 3.0 min on 16 vCPUs (AMD EPYC).", "r²SCAN single point with independent-particle optics, 2 runs (24 atoms, 60 k-points): 60 s (1 k-point for the optics, 82 empty bands) and 26 min (113 empty bands) on 4 vCPUs (Intel Xeon).", "Together these used 2.6 vCPU-hours."]}}